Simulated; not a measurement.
{"formula": "BaInAlTe4", "space_group": "P4/nbm", "property": "dielectric response", "method": {"name": "r²SCAN perturbation theory for the field, and r²SCAN+rVV10 finite displacements for the vibrations, at 0 K", "program": "dft", "known_error": "In our tests against measurements, in r²SCAN, electronic permittivities of main-group and closed-shell compounds were typically 4% too high (65 crystals), and static ones under 20 were 4% off (85, mostly measured at room temperature)."}, "notes": ["In our tests on crystals that have gaps under 1.5 eV and no Pb or Bi, the electronic permittivity was up to 40% off.", "The indices and the reflectance, at normal incidence, hold well below the gap and above the vibrations, and the polarisability is by Clausius and Mossotti's relation. A single permittivity is a mean over directions, and the single index and the reflectance follow from the mean electronic permittivity. The principal indices are listed lowest first, and the birefringence is their spread.", "Tensors have x along a and y in the plane of a and b, and a Born tensor is that of the atom at its site's listed position, with a row for each direction of the field.", "The listed frequencies are harmonic, at Γ and transverse, with each degenerate set given once. Stability away from Γ wasn't calculated.", "The values leave out spin–orbit coupling.", "The remaining notes are on the crystal's structure and ground state.", "The gap in r²SCAN+rVV10 is typically 20 to 30% too narrow, by our tests.", "With spin–orbit coupling a gap in r²SCAN+rVV10 is usually too narrow, so it needn't be nearer the real one than the gap without."], "caution": "Some of these results are doubtful; see the notes after them.", "values": {"static_permittivity": 10.1, "electronic_permittivity": 6.83, "ionic_permittivity": 3.24, "refractive_index": 2.61, "principal_refractive_indices": [2.492, 2.492, 2.841], "birefringence": 0.35, "reflectance_below_the_gap": 0.199, "electronic_polarisability_Å3_per_formula_unit": 40.9, "static_permittivity_tensor": [[9.09, 0, 0], [0, 9.09, 0], [0, 0, 12.0]], "electronic_permittivity_tensor": [[6.21, 0, 0], [0, 6.21, 0], [0, 0, 8.07]], "born_charges_e": [{"site": "Ba", "mean": 2.64, "tensor": [[3.06, 0, 0], [0, 3.06, 0], [0, 0, 1.79]]}, {"site": "In", "mean": 3.02, "tensor": [[2.31, 0, 0], [0, 2.31, 0], [0, 0, 4.44]]}, {"site": "Al", "mean": 2.2, "tensor": [[1.87, 0, 0], [0, 1.87, 0], [0, 0, 2.86]]}, {"site": "Te", "mean": -1.96, "tensor": [[-1.81, 0.22, -0.3], [0.22, -1.81, 0.3], [-0.16, 0.16, -2.27]]}], "infrared_active_frequencies_cm-1": [57, 67, 70, 101, 107, 152, 176, 285, 318], "permittivity_that_each_adds": [0.0, 0.36, 0.23, 0.04, 1.05, 0.36, 0.76, 0.28, 0.16], "other_optical_frequencies_cm-1": [30, 41, 50, 64, 66, 80, 84, 85, 87, 92, 98, 118, 123, 140, 140, 160, 182, 297, 308], "highest_polar_longitudinal_frequency_cm-1": 328}, "structure": {"origin_choice": 2, "cell": {"a": 8.606, "c": 7.01}, "sites": [["Ba", "2a", 0.25, 0.25, 0], ["In", "2d", 0.75, 0.25, 0.5], ["Al", "2c", 0.75, 0.25, 0], ["Te", "8m", 0.0786, 0.9214, 0.2345]], "relaxed_in": "r²SCAN+rVV10", "starting_structure": "a calculated one, made by putting other elements into a structure from the Materials Project or the Crystallography Open Database and relaxing it with the learned potential PET-OMat"}, "ground_state": {"method": "r²SCAN+rVV10", "program": "dft", "energy_above_hull_meV_per_atom": 3, "magnetic_order": "none"}, "notes_on_the_results": {"notes": ["The least direct gap is only 1.44 eV in r²SCAN+rVV10, whose gaps are usually too narrow, so the electronic permittivity and the figures that grow with it may be too large. In our tests r²SCAN's ε∞ was 7% above measurement in GaAs, but 29% in Cu₂O, whose band edge has d states.", "Of the 3.24 that the ions add to the mean permittivity, 1.05 comes from the vibration at 107 cm⁻¹ (kinetic energy 51% Te and 49% Ba), 0.76 from that at 176 cm⁻¹ (60% In and 36% Te) and 0.36 from that at 67 cm⁻¹ (74% Ba and 23% Te). The polar vibrations' mean frequency, weighted by what each adds and taken over inverse squares, is 110 cm⁻¹.", "The lowest optical vibration's kinetic energy is 59% Ba and 41% Te, and the highest one's 89% Al.", "The structure's symmetry forbids piezoelectricity."]}, "run_times": {"this_property": ["r²SCAN+rVV10 finite-difference Γ-point phonons with their ground state (14 atoms, 54 k-points): 2.9 min on 16 vCPUs (Intel Xeon).", "r²SCAN DFPT permittivity and Born charges with their ground state (14 atoms, 54 k-points, 128-point k-mesh for the density and further k-points of its own for the field's response): 1.7 min on 16 vCPUs (AMD EPYC).", "Together these used 73 vCPU-minutes."]}}